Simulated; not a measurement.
{"material": "amorphous Ho₀.₇Tb₀.₃O₁.₅ on GaN", "family": "amorphous insulators on GaN and silicon carbide", "design": {"channel": "GaN", "host": "Ho", "guest": "Tb", "share": 0.3, "nitrogen": 0}, "what": "one periodic stack of amorphous Ho₀.₇Tb₀.₃O₁.₅ and GaN(0001), with two interfaces", "formula": "Ga120Ho28Tb12H18N120O69", "method": "Quenched from the melt with the learned potential PET-MAD, and partly relaxed in r²SCAN (our DFT code) with the channel's inner planes held. The barriers use this stack's line-up, HSE06 edges for the channel, and dielectric-dependent PBE0 edges for the vibrating glass. The channel is two mirrored halves, whose backs are capped with hydrogen and face each other across a gap.", "check_against_measurements": {"summary": "Barriers for holes were compared with 18 photoemission values from three groups, mostly of simple oxides on GaN. A change of insulator within one group's values was 0.63 eV off, against 1.03 eV for predicting no change, but among the metal oxides alone it was hardly better than predicting no change. Barriers for electrons failed the same check (1.6 eV off, no better than no change), and oxynitrides, the interface's own dipole and the other properties are unchecked.", "properties": {"barrier for holes": {"bar": "missed, with an error in a change of 0.63 eV, where 0.5 was allowed and predicting no change gives 1.03", "least_change_taken_as_resolved": "0.65 eV"}}, "failed": {"barrier for electrons": "an error in a change of 1.63 eV, against a bar of 0.50 and 1.60 for predicting no change"}}, "known_limit": "Against 12 measured cases on GaN and SiC, ten of this method's conduction edges were within about 0.8 eV, as often high as low. MgO's was about 3 eV too low, and that of an oxide of Al and Ti 1.5 eV too high. So a change in the barrier for electrons between insulators was no better than predicting none. Where our DFT code holds a lanthanide's 4f shell in the core, it uses pslibrary's PAW files with an added f projector. That projector was set by agreement with VASP, so a repeat in VASP isn't wholly independent.", "caveats": ["The learned potential treated Ho as Y. DFT has Ho with its 4f shell in the core, so the edges leave out any 4f levels.", "The learned potential treated Tb as Y. DFT has Tb with its 4f shell in the core, so the edges leave out any 4f levels.", "By our own rule, a cell is partly crystallised if its cations' strongest Bragg peak is over half a perfect crystal's. Glassy ones have 0.15 to 0.4 of it, and some lie between.", "The hybrid's gaps of these glasses can miss those of real films by about 2 eV either way. Silica's is 9.9 eV against a measured 8.9 (Afanas'ev and Stesmans, 2000), and MgO's barriers on GaN are 2.3 eV for holes and 0.1 for electrons, against a measured 1.2 and 2.8 (Supardan and colleagues, 2019)."], "quench_ps": 13.8, "partly_crystallised": false, "strongest_bragg_peak_of_the_cations": 0.26, "barriers_ev": {"electrons": 1.466, "holes": 1.014}, "r2scan_gap_at_one_k_point_ev": 1.902, "largest_force_left_ev_angstrom": 0.057, "structure_from_learned_potential": {"lattice_angstrom": [[9.567, 5.524, 0.0], [-9.567, 5.524, 0.0], [0.0, 0.0, 45.872]], "sites_fractional": [["Ga", 0.9997, 0.4937, 0.6131], ["Ga", 0.1651, 0.8259, 0.6135], ["Ga", 0.9984, 0.9915, 0.6084], ["Ga", 0.1631, 0.3247, 0.6112], ["Ga", 0.3299, 0.6586, 0.6124], ["Ga", 0.3398, 0.1583, 0.6107], ["Ga", 0.4965, 0.4941, 0.6112], ["Ga", 0.6711, 0.8283, 0.6119], ["Ga", 0.5036, 0.9907, 0.6113], ["Ga", 0.6647, 0.3278, 0.6153], ["Ga", 0.8301, 0.6574, 0.6112], ["Ga", 0.8326, 0.1628, 0.6105], ["N", 0.1655, 0.6608, 0.5985], ["N", 0.3339, 0.989, 0.598], ["N", 0.1707, 0.1603, 0.5977], ["N", 0.3294, 0.4934, 0.5977], ["N", 0.4998, 0.8225, 0.598], ["N", 0.5022, 0.3291, 0.5983], ["N", 0.6649, 0.66, 0.5974], ["N", 0.8331, 0.9964, 0.5966], ["N", 0.6647, 0.1639, 0.5983], ["N", 0.831, 0.4902, 0.5987], ["N", 0.9989, 0.8237, 0.5973], ["N", 0.0001, 0.329, 0.5974], ["Ga", 0.1665, 0.666, 0.5557], ["Ga", 0.333, 0.9978, 0.5553], ["Ga", 0.1678, 0.1665, 0.5549], ["Ga", 0.3329, 0.4996, 0.5552], ["Ga", 0.4998, 0.8315, 0.5553], ["Ga", 0.5013, 0.333, 0.5554], ["Ga", 0.6666, 0.6661, 0.5551], ["Ga", 0.8327, 0.9995, 0.5545], ["Ga", 0.6662, 0.1672, 0.5555], ["Ga", 0.8327, 0.4979, 0.5558], ["Ga", 0.0001, 0.8312, 0.5549], ["Ga", 0.0003, 0.3335, 0.5551], ["N", 0.0, 0.5, 0.5411], ["N", 0.1667, 0.8333, 0.5411], ["N", 0.0, 0.0, 0.5411], ["N", 0.1667, 0.3333, 0.5411], ["N", 0.3333, 0.6667, 0.5411], ["N", 0.3333, 0.1667, 0.5411], ["N", 0.5, 0.5, 0.5411], ["N", 0.6667, 0.8333, 0.5411], ["N", 0.5, 0.0, 0.5411], ["N", 0.6667, 0.3333, 0.5411], ["N", 0.8333, 0.6667, 0.5411], ["N", 0.8333, 0.1667, 0.5411], ["Ga", 0.0, 0.5, 0.4984], ["Ga", 0.1667, 0.8333, 0.4984], ["Ga", 0.0, 0.0, 0.4984], ["Ga", 0.1667, 0.3333, 0.4984], ["Ga", 0.3333, 0.6667, 0.4984], ["Ga", 0.3333, 0.1667, 0.4984], ["Ga", 0.5, 0.5, 0.4984], ["Ga", 0.6667, 0.8333, 0.4984], ["Ga", 0.5, 0.0, 0.4984], ["Ga", 0.6667, 0.3333, 0.4984], ["Ga", 0.8333, 0.6667, 0.4984], ["Ga", 0.8333, 0.1667, 0.4984], ["N", 0.1667, 0.6667, 0.4845], ["N", 0.3333, 1.0, 0.4845], ["N", 0.1667, 0.1667, 0.4845], ["N", 0.3333, 0.5, 0.4845], ["N", 0.5, 0.8333, 0.4845], ["N", 0.5, 0.3333, 0.4845], ["N", 0.6667, 0.6667, 0.4845], ["N", 0.8333, 1.0, 0.4845], ["N", 0.6667, 0.1667, 0.4845], ["N", 0.8333, 0.5, 0.4845], ["N", 0.0, 0.8333, 0.4845], ["N", 1.0, 0.3333, 0.4845], ["Ga", 0.1667, 0.6667, 0.4418], ["Ga", 0.3333, 1.0, 0.4418], ["Ga", 0.1667, 0.1667, 0.4418], ["Ga", 0.3333, 0.5, 0.4418], ["Ga", 0.5, 0.8333, 0.4418], ["Ga", 0.5, 0.3333, 0.4418], ["Ga", 0.6667, 0.6667, 0.4418], ["Ga", 0.8333, 1.0, 0.4418], ["Ga", 0.6667, 0.1667, 0.4418], ["Ga", 0.8333, 0.5, 0.4418], ["Ga", 0.0, 0.8333, 0.4418], ["Ga", 1.0, 0.3333, 0.4418], ["N", 0.0, 0.5, 0.4278], ["N", 0.1667, 0.8333, 0.4278], ["N", 0.0, 0.0, 0.4278], ["N", 0.1667, 0.3333, 0.4278], ["N", 0.3333, 0.6667, 0.4278], ["N", 0.3333, 0.1667, 0.4278], ["N", 0.5, 0.5, 0.4278], ["N", 0.6667, 0.8333, 0.4278], ["N", 0.5, 0.0, 0.4278], ["N", 0.6667, 0.3333, 0.4278], ["N", 0.8333, 0.6667, 0.4278], ["N", 0.8333, 0.1667, 0.4278], ["Ga", 0.0, 0.5, 0.3852], ["Ga", 0.1667, 0.8333, 0.3852], ["Ga", 0.0, 0.0, 0.3852], ["Ga", 0.1667, 0.3333, 0.3852], ["Ga", 0.3333, 0.6667, 0.3852], ["Ga", 0.3333, 0.1667, 0.3852], ["Ga", 0.5, 0.5, 0.3852], ["Ga", 0.6667, 0.8333, 0.3852], ["Ga", 0.5, 0.0, 0.3852], ["Ga", 0.6667, 0.3333, 0.3852], ["Ga", 0.8333, 0.6667, 0.3852], ["Ga", 0.8333, 0.1667, 0.3852], ["N", 0.1667, 0.6667, 0.3712], ["N", 0.3333, 1.0, 0.3712], ["N", 0.1667, 0.1667, 0.3712], ["N", 0.3333, 0.5, 0.3712], ["N", 0.5, 0.8333, 0.3712], ["N", 0.5, 0.3333, 0.3712], ["N", 0.6667, 0.6667, 0.3712], ["N", 0.8333, 1.0, 0.3712], ["N", 0.6667, 0.1667, 0.3712], ["N", 0.8333, 0.5, 0.3712], ["N", 0.0, 0.8333, 0.3712], ["N", 1.0, 0.3333, 0.3712], ["H", 0.3333, 1.0, 0.349], ["H", 0.1667, 0.1667, 0.349], ["H", 0.3333, 0.5, 0.349], ["H", 0.5, 0.8333, 0.349], ["H", 0.6667, 0.6667, 0.349], ["H", 0.6667, 0.1667, 0.349], ["H", 0.8333, 0.5, 0.349], ["H", 0.0, 0.8333, 0.349], ["H", 1.0, 0.3333, 0.349], ["Ga", 0.9996, 0.4988, 0.0081], ["Ga", 0.1651, 0.8382, 0.998], ["Ga", 0.9971, 0.9977, 0.9995], ["Ga", 0.1667, 0.3337, 0.0006], ["Ga", 0.3335, 0.6696, 0.998], ["Ga", 0.3335, 0.1686, 0.009], ["Ga", 0.4963, 0.5028, 0.0004], ["Ga", 0.6716, 0.8329, 0.998], ["Ga", 0.5047, 0.0038, 0.9997], ["Ga", 0.6665, 0.3309, 0.9993], ["Ga", 0.8296, 0.6626, 0.9984], ["Ga", 0.8346, 0.1725, 0.9992], ["N", 0.1665, 0.6708, 0.0131], ["N", 0.3342, 0.0003, 0.0142], ["N", 0.1644, 0.165, 0.0149], ["N", 0.3305, 0.5033, 0.0144], ["N", 0.5013, 0.8337, 0.0127], ["N", 0.5013, 0.3363, 0.0146], ["N", 0.6661, 0.6654, 0.014], ["N", 0.8334, 0.0038, 0.0135], ["N", 0.668, 0.1685, 0.0147], ["N", 0.8317, 0.4981, 0.0144], ["N", 0.997, 0.8305, 0.0134], ["N", 0.0021, 0.334, 0.0159], ["Ga", 0.1691, 0.6691, 0.0568], ["Ga", 0.3337, 0.9979, 0.0574], ["Ga", 0.1641, 0.166, 0.0577], ["Ga", 0.3332, 0.501, 0.0564], ["Ga", 0.501, 0.8331, 0.0556], ["Ga", 0.5025, 0.3361, 0.0575], ["Ga", 0.667, 0.6674, 0.0562], ["Ga", 0.8326, 0.0001, 0.0559], ["Ga", 0.6672, 0.1669, 0.0565], ["Ga", 0.8314, 0.5002, 0.0573], ["Ga", 0.9994, 0.8327, 0.0559], ["Ga", 0.9998, 0.3315, 0.0579], ["N", 0.0, 0.5, 0.0706], ["N", 0.1667, 0.8333, 0.0706], ["N", 0.0, 0.0, 0.0706], ["N", 0.1667, 0.3333, 0.0706], ["N", 0.3333, 0.6667, 0.0706], ["N", 0.3333, 0.1667, 0.0706], ["N", 0.5, 0.5, 0.0706], ["N", 0.6667, 0.8333, 0.0706], ["N", 0.5, 0.0, 0.0706], ["N", 0.6667, 0.3333, 0.0706], ["N", 0.8333, 0.6667, 0.0706], ["N", 0.8333, 0.1667, 0.0706], ["Ga", 0.0, 0.5, 0.1132], ["Ga", 0.1667, 0.8333, 0.1132], ["Ga", 0.0, 0.0, 0.1132], ["Ga", 0.1667, 0.3333, 0.1132], ["Ga", 0.3333, 0.6667, 0.1132], ["Ga", 0.3333, 0.1667, 0.1132], ["Ga", 0.5, 0.5, 0.1132], ["Ga", 0.6667, 0.8333, 0.1132], ["Ga", 0.5, 0.0, 0.1132], ["Ga", 0.6667, 0.3333, 0.1132], ["Ga", 0.8333, 0.6667, 0.1132], ["Ga", 0.8333, 0.1667, 0.1132], ["N", 0.1667, 0.6667, 0.1272], ["N", 0.3333, 1.0, 0.1272], ["N", 0.1667, 0.1667, 0.1272], ["N", 0.3333, 0.5, 0.1272], ["N", 0.5, 0.8333, 0.1272], ["N", 0.5, 0.3333, 0.1272], ["N", 0.6667, 0.6667, 0.1272], ["N", 0.8333, 1.0, 0.1272], ["N", 0.6667, 0.1667, 0.1272], ["N", 0.8333, 0.5, 0.1272], ["N", 0.0, 0.8333, 0.1272], ["N", 1.0, 0.3333, 0.1272], ["Ga", 0.1667, 0.6667, 0.1699], ["Ga", 0.3333, 1.0, 0.1699], ["Ga", 0.1667, 0.1667, 0.1699], ["Ga", 0.3333, 0.5, 0.1699], ["Ga", 0.5, 0.8333, 0.1699], ["Ga", 0.5, 0.3333, 0.1699], ["Ga", 0.6667, 0.6667, 0.1699], ["Ga", 0.8333, 1.0, 0.1699], ["Ga", 0.6667, 0.1667, 0.1699], ["Ga", 0.8333, 0.5, 0.1699], ["Ga", 0.0, 0.8333, 0.1699], ["Ga", 1.0, 0.3333, 0.1699], ["N", 0.0, 0.5, 0.1838], ["N", 0.1667, 0.8333, 0.1838], ["N", 0.0, 0.0, 0.1838], ["N", 0.1667, 0.3333, 0.1838], ["N", 0.3333, 0.6667, 0.1838], ["N", 0.3333, 0.1667, 0.1838], ["N", 0.5, 0.5, 0.1838], ["N", 0.6667, 0.8333, 0.1838], ["N", 0.5, 0.0, 0.1838], ["N", 0.6667, 0.3333, 0.1838], ["N", 0.8333, 0.6667, 0.1838], ["N", 0.8333, 0.1667, 0.1838], ["Ga", 0.0, 0.5, 0.2265], ["Ga", 0.1667, 0.8333, 0.2265], ["Ga", 0.0, 0.0, 0.2265], ["Ga", 0.1667, 0.3333, 0.2265], ["Ga", 0.3333, 0.6667, 0.2265], ["Ga", 0.3333, 0.1667, 0.2265], ["Ga", 0.5, 0.5, 0.2265], ["Ga", 0.6667, 0.8333, 0.2265], ["Ga", 0.5, 0.0, 0.2265], ["Ga", 0.6667, 0.3333, 0.2265], ["Ga", 0.8333, 0.6667, 0.2265], ["Ga", 0.8333, 0.1667, 0.2265], ["N", 0.1667, 0.6667, 0.2404], ["N", 0.3333, 1.0, 0.2404], ["N", 0.1667, 0.1667, 0.2404], ["N", 0.3333, 0.5, 0.2404], ["N", 0.5, 0.8333, 0.2404], ["N", 0.5, 0.3333, 0.2404], ["N", 0.6667, 0.6667, 0.2404], ["N", 0.8333, 1.0, 0.2404], ["N", 0.6667, 0.1667, 0.2404], ["N", 0.8333, 0.5, 0.2404], ["N", 0.0, 0.8333, 0.2404], ["N", 1.0, 0.3333, 0.2404], ["H", 0.3333, 1.0, 0.2627], ["H", 0.1667, 0.1667, 0.2627], ["H", 0.3333, 0.5, 0.2627], ["H", 0.5, 0.8333, 0.2627], ["H", 0.6667, 0.6667, 0.2627], ["H", 0.6667, 0.1667, 0.2627], ["H", 0.8333, 0.5, 0.2627], ["H", 0.0, 0.8333, 0.2627], ["H", 1.0, 0.3333, 0.2627], ["Ho", 0.6946, 0.752, 0.7387], ["O", 0.5182, 0.6382, 0.7706], ["O", 0.6844, 0.828, 0.9584], ["O", 0.2422, 0.8775, 0.8439], ["O", 0.8725, 0.0565, 0.8277], ["O", 0.4694, 0.4873, 0.9612], ["O", 0.8138, 0.7004, 0.7761], ["Ho", 0.2134, 0.258, 0.8088], ["Tb", 0.8373, 0.3194, 0.6801], ["Ho", 0.3919, 0.4403, 0.7461], ["Ho", 0.8744, 0.5915, 0.8696], ["O", 0.1229, 0.0354, 0.7932], ["Tb", 0.31, 0.4679, 0.6799], ["O", 0.565, 0.798, 0.8894], ["O", 0.1601, 0.3052, 0.6515], ["O", 0.6399, 0.7183, 0.8256], ["O", 0.9984, 0.9831, 0.6486], ["Tb", 0.8954, 0.6087, 0.7429], ["O", 0.984, 0.5199, 0.8424], ["Ho", 0.2974, 0.485, 0.9333], ["Tb", 0.1289, 0.6794, 0.8136], ["O", 0.5565, 0.1896, 0.8073], ["O", 0.6916, 0.8384, 0.6519], ["O", 0.6873, 0.9081, 0.7094], ["Ho", 0.0941, 0.0978, 0.7449], ["O", 0.182, 0.8607, 0.9587], ["O", 0.3518, 0.069, 0.7537], ["Ho", 0.275, 0.848, 0.7425], ["O", 0.5116, 0.5942, 0.7069], ["O", 0.994, 0.9952, 0.9601], ["O", 0.5602, 0.9392, 0.8391], ["O", 0.124, 0.3144, 0.9047], ["O", 0.3542, 0.1393, 0.6513], ["O", 0.8346, 0.1666, 0.6504], ["O", 0.9317, 0.2124, 0.7122], ["O", 0.0856, 0.77, 0.7168], ["O", 0.2182, 0.087, 0.9064], ["Tb", 0.1448, 0.6932, 0.9262], ["Tb", 0.5817, 0.2421, 0.7572], ["Ho", 0.3768, 0.8047, 0.8669], ["O", 0.3193, 0.838, 0.7882], ["O", 0.1598, 0.3103, 0.765], ["Tb", 0.7544, 0.2698, 0.9246], ["O", 0.6495, 0.4729, 0.8472], ["Ho", 0.8564, 0.0226, 0.6765], ["O", 0.6303, 0.4508, 0.7481], ["O", 0.3852, 0.8725, 0.7028], ["O", 0.0306, 0.7688, 0.9002], ["O", 0.4398, 0.4618, 0.901], ["Ho", 0.6244, 0.541, 0.7992], ["Ho", 0.146, 0.647, 0.6833], ["O", 0.2224, 0.539, 0.7156], ["Ho", 0.8869, 0.8162, 0.9292], ["Ho", 0.731, 0.1356, 0.8111], ["O", 0.4168, 0.3555, 0.7892], ["Ho", 0.0863, 0.4397, 0.8701], ["O", 0.5486, 0.2528, 0.9056], ["O", 0.2414, 0.6066, 0.8975], ["O", 0.3548, 0.8861, 0.9097], ["O", 0.1554, 0.3186, 0.9618], ["Ho", 0.7515, 0.0791, 0.7407], ["O", 0.8144, 0.6366, 0.9592], ["O", 0.7415, 0.2102, 0.8599], ["Ho", 0.3294, 0.0331, 0.8049], ["O", 0.8754, 0.9733, 0.7587], ["Tb", 0.5135, 0.8015, 0.6781], ["O", 0.2941, 0.6458, 0.8326], ["Tb", 0.4759, 0.0862, 0.6804], ["O", 0.8155, 0.6422, 0.6512], ["O", 0.0299, 0.0032, 0.7028], ["O", 0.6553, 0.3227, 0.6578], ["Tb", 0.9786, 0.1485, 0.9332], ["O", 0.8072, 0.2668, 0.7693], ["Ho", 0.7525, 0.0024, 0.8701], ["O", 0.6543, 0.3312, 0.9601], ["O", 0.5125, 0.0223, 0.9602], ["O", 0.1494, 0.8114, 0.6539], ["O", 0.0609, 0.5983, 0.7688], ["O", 0.9222, 0.9752, 0.8945], ["Ho", 0.9755, 0.807, 0.6782], ["O", 0.5253, 0.9762, 0.651], ["Ho", 0.0385, 0.407, 0.7441], ["Tb", 0.6458, 0.517, 0.6795], ["O", 0.9488, 0.7788, 0.8393], ["O", 0.8025, 0.6842, 0.7094], ["O", 0.932, 0.4706, 0.9064], ["O", 0.3202, 0.6463, 0.6543], ["O", 0.283, 0.2825, 0.7101], ["Ho", 0.2771, 0.2724, 0.8814], ["O", 0.7351, 0.6367, 0.9003], ["O", 0.9359, 0.4821, 0.7123], ["O", 0.4807, 0.4869, 0.6512], ["O", 0.7406, 0.0704, 0.9145], ["O", 0.3201, 0.6713, 0.9577], ["Ho", 0.1075, 0.9387, 0.8688], ["O", 0.6393, 0.1806, 0.7147], ["O", 0.6219, 0.9689, 0.7779], ["O", 0.1925, 0.3461, 0.8473], ["Ho", 0.1884, 0.1475, 0.6712], ["Ho", 0.6133, 0.4707, 0.9329], ["Ho", 0.5681, 0.2501, 0.8555], ["O", 0.8612, 0.2244, 0.9613], ["Ho", 0.4872, 0.7801, 0.8023], ["O", 0.001, 0.4876, 0.6533], ["Tb", 0.3615, 0.0535, 0.9322], ["Ho", 0.5828, 0.6257, 0.8699], ["O", 0.3169, 0.1643, 0.8444], ["Ho", 0.8891, 0.8901, 0.8049], ["Ho", 0.5528, 0.8794, 0.9334]]}, "structure_after_r2scan": {"lattice_angstrom": [[9.567, 5.524, 0.0], [-9.567, 5.524, 0.0], [0.0, 0.0, 45.872]], "sites_fractional": [["Ga", 0.001, 0.4974, 0.6129], ["Ga", 0.1655, 0.8292, 0.6132], ["Ga", 0.9993, 0.995, 0.6084], ["Ga", 0.1642, 0.3282, 0.6107], ["Ga", 0.3307, 0.6629, 0.6123], ["Ga", 0.3403, 0.1613, 0.6107], ["Ga", 0.4976, 0.497, 0.612], ["Ga", 0.6715, 0.8317, 0.6121], ["Ga", 0.504, 0.9949, 0.6117], ["Ga", 0.6653, 0.3316, 0.6153], ["Ga", 0.8308, 0.6603, 0.6123], ["Ga", 0.8339, 0.1664, 0.6112], ["N", 0.1662, 0.6641, 0.5982], ["N", 0.3348, 0.9923, 0.5979], ["N", 0.1715, 0.1633, 0.5975], ["N", 0.3311, 0.4972, 0.5979], ["N", 0.501, 0.8269, 0.5982], ["N", 0.5027, 0.3323, 0.5983], ["N", 0.6659, 0.6631, 0.5979], ["N", 0.8337, 1.0, 0.5969], ["N", 0.6663, 0.1672, 0.5985], ["N", 0.8319, 0.4939, 0.5989], ["N", 0.9986, 0.8265, 0.5974], ["N", 0.0005, 0.3319, 0.5974], ["Ga", 0.1665, 0.6663, 0.5556], ["Ga", 0.3332, 0.9982, 0.5553], ["Ga", 0.1679, 0.1668, 0.5549], ["Ga", 0.3334, 0.5002, 0.5553], ["Ga", 0.5, 0.8322, 0.5555], ["Ga", 0.5014, 0.3337, 0.5556], ["Ga", 0.6668, 0.6664, 0.5555], ["Ga", 0.8327, 0.0001, 0.5547], ["Ga", 0.6665, 0.1677, 0.5557], ["Ga", 0.8328, 0.4986, 0.5561], ["Ga", 0.9998, 0.8313, 0.5551], ["Ga", 0.0, 0.3337, 0.5551], ["N", 0.0, 0.5, 0.5411], ["N", 0.1667, 0.8333, 0.5411], ["N", 0.0, 0.0, 0.5411], ["N", 0.1667, 0.3333, 0.5411], ["N", 0.3333, 0.6667, 0.5411], ["N", 0.3333, 0.1667, 0.5411], ["N", 0.5, 0.5, 0.5411], ["N", 0.6667, 0.8333, 0.5411], ["N", 0.5, 0.0, 0.5411], ["N", 0.6667, 0.3333, 0.5411], ["N", 0.8333, 0.6667, 0.5411], ["N", 0.8333, 0.1667, 0.5411], ["Ga", 0.0, 0.5, 0.4984], ["Ga", 0.1667, 0.8333, 0.4984], ["Ga", 0.0, 0.0, 0.4984], ["Ga", 0.1667, 0.3333, 0.4984], ["Ga", 0.3333, 0.6667, 0.4984], ["Ga", 0.3333, 0.1667, 0.4984], ["Ga", 0.5, 0.5, 0.4984], ["Ga", 0.6667, 0.8333, 0.4984], ["Ga", 0.5, 0.0, 0.4984], ["Ga", 0.6667, 0.3333, 0.4984], ["Ga", 0.8333, 0.6667, 0.4984], ["Ga", 0.8333, 0.1667, 0.4984], ["N", 0.1667, 0.6667, 0.4845], ["N", 0.3333, 1.0, 0.4845], ["N", 0.1667, 0.1667, 0.4845], ["N", 0.3333, 0.5, 0.4845], ["N", 0.5, 0.8333, 0.4845], ["N", 0.5, 0.3333, 0.4845], ["N", 0.6667, 0.6667, 0.4845], ["N", 0.8333, 1.0, 0.4845], ["N", 0.6667, 0.1667, 0.4845], ["N", 0.8333, 0.5, 0.4845], ["N", 0.0, 0.8333, 0.4845], ["N", 1.0, 0.3333, 0.4845], ["Ga", 0.1667, 0.6667, 0.4418], ["Ga", 0.3333, 1.0, 0.4418], ["Ga", 0.1667, 0.1667, 0.4418], ["Ga", 0.3333, 0.5, 0.4418], ["Ga", 0.5, 0.8333, 0.4418], ["Ga", 0.5, 0.3333, 0.4418], ["Ga", 0.6667, 0.6667, 0.4418], ["Ga", 0.8333, 1.0, 0.4418], ["Ga", 0.6667, 0.1667, 0.4418], ["Ga", 0.8333, 0.5, 0.4418], ["Ga", 0.0, 0.8333, 0.4418], ["Ga", 1.0, 0.3333, 0.4418], ["N", 0.0, 0.5, 0.4278], ["N", 0.1667, 0.8333, 0.4278], ["N", 0.0, 0.0, 0.4278], ["N", 0.1667, 0.3333, 0.4278], ["N", 0.3333, 0.6667, 0.4278], ["N", 0.3333, 0.1667, 0.4278], ["N", 0.5, 0.5, 0.4278], ["N", 0.6667, 0.8333, 0.4278], ["N", 0.5, 0.0, 0.4278], ["N", 0.6667, 0.3333, 0.4278], ["N", 0.8333, 0.6667, 0.4278], ["N", 0.8333, 0.1667, 0.4278], ["Ga", 0.0, 0.5, 0.3852], ["Ga", 0.1667, 0.8333, 0.3852], ["Ga", 0.0, 0.0, 0.3852], ["Ga", 0.1667, 0.3333, 0.3852], ["Ga", 0.3333, 0.6667, 0.3852], ["Ga", 0.3333, 0.1667, 0.3852], ["Ga", 0.5, 0.5, 0.3852], ["Ga", 0.6667, 0.8333, 0.3852], ["Ga", 0.5, 0.0, 0.3852], ["Ga", 0.6667, 0.3333, 0.3852], ["Ga", 0.8333, 0.6667, 0.3852], ["Ga", 0.8333, 0.1667, 0.3852], ["N", 0.1667, 0.6667, 0.3712], ["N", 0.3333, 1.0, 0.3712], ["N", 0.1667, 0.1667, 0.3712], ["N", 0.3333, 0.5, 0.3712], ["N", 0.5, 0.8333, 0.3712], ["N", 0.5, 0.3333, 0.3712], ["N", 0.6667, 0.6667, 0.3712], ["N", 0.8333, 1.0, 0.3712], ["N", 0.6667, 0.1667, 0.3712], ["N", 0.8333, 0.5, 0.3712], ["N", 0.0, 0.8333, 0.3712], ["N", 1.0, 0.3333, 0.3712], ["H", 0.3333, 1.0, 0.349], ["H", 0.1667, 0.1667, 0.349], ["H", 0.3333, 0.5, 0.349], ["H", 0.5, 0.8333, 0.349], ["H", 0.6667, 0.6667, 0.349], ["H", 0.6667, 0.1667, 0.349], ["H", 0.8333, 0.5, 0.349], ["H", 0.0, 0.8333, 0.349], ["H", 1.0, 0.3333, 0.349], ["Ga", 0.9992, 0.5001, 0.0072], ["Ga", 0.1655, 0.8418, 0.9974], ["Ga", 0.9971, 0.0016, 0.9983], ["Ga", 0.1674, 0.3369, 0.9993], ["Ga", 0.3334, 0.6722, 0.9974], ["Ga", 0.3336, 0.171, 0.0087], ["Ga", 0.4962, 0.505, 0.9996], ["Ga", 0.6712, 0.8354, 0.9971], ["Ga", 0.5058, 0.007, 0.9991], ["Ga", 0.6657, 0.3334, 0.9987], ["Ga", 0.83, 0.6661, 0.998], ["Ga", 0.8357, 0.1761, 0.9982], ["N", 0.1661, 0.6731, 0.0126], ["N", 0.3349, 0.0026, 0.0139], ["N", 0.1644, 0.168, 0.0142], ["N", 0.3308, 0.5055, 0.0138], ["N", 0.5016, 0.8363, 0.0123], ["N", 0.5014, 0.339, 0.0144], ["N", 0.666, 0.6681, 0.0135], ["N", 0.8333, 0.0064, 0.0128], ["N", 0.6691, 0.1718, 0.0142], ["N", 0.8317, 0.5007, 0.0138], ["N", 0.9975, 0.8346, 0.0129], ["N", 0.0032, 0.3362, 0.0154], ["Ga", 0.1689, 0.6693, 0.0564], ["Ga", 0.3339, 0.9982, 0.0571], ["Ga", 0.1636, 0.1663, 0.0572], ["Ga", 0.3331, 0.5012, 0.056], ["Ga", 0.5012, 0.8334, 0.0552], ["Ga", 0.5026, 0.3365, 0.0573], ["Ga", 0.6669, 0.6678, 0.0558], ["Ga", 0.8324, 0.0005, 0.0554], ["Ga", 0.6675, 0.1672, 0.0562], ["Ga", 0.8315, 0.5005, 0.0569], ["Ga", 0.9992, 0.8333, 0.0555], ["Ga", 0.9999, 0.3316, 0.0574], ["N", 0.0, 0.5, 0.0706], ["N", 0.1667, 0.8333, 0.0706], ["N", 0.0, 0.0, 0.0706], ["N", 0.1667, 0.3333, 0.0706], ["N", 0.3333, 0.6667, 0.0706], ["N", 0.3333, 0.1667, 0.0706], ["N", 0.5, 0.5, 0.0706], ["N", 0.6667, 0.8333, 0.0706], ["N", 0.5, 0.0, 0.0706], ["N", 0.6667, 0.3333, 0.0706], ["N", 0.8333, 0.6667, 0.0706], ["N", 0.8333, 0.1667, 0.0706], ["Ga", 0.0, 0.5, 0.1132], ["Ga", 0.1667, 0.8333, 0.1132], ["Ga", 0.0, 0.0, 0.1132], ["Ga", 0.1667, 0.3333, 0.1132], ["Ga", 0.3333, 0.6667, 0.1132], ["Ga", 0.3333, 0.1667, 0.1132], ["Ga", 0.5, 0.5, 0.1132], ["Ga", 0.6667, 0.8333, 0.1132], ["Ga", 0.5, 0.0, 0.1132], ["Ga", 0.6667, 0.3333, 0.1132], ["Ga", 0.8333, 0.6667, 0.1132], ["Ga", 0.8333, 0.1667, 0.1132], ["N", 0.1667, 0.6667, 0.1272], ["N", 0.3333, 1.0, 0.1272], ["N", 0.1667, 0.1667, 0.1272], ["N", 0.3333, 0.5, 0.1272], ["N", 0.5, 0.8333, 0.1272], ["N", 0.5, 0.3333, 0.1272], ["N", 0.6667, 0.6667, 0.1272], ["N", 0.8333, 1.0, 0.1272], ["N", 0.6667, 0.1667, 0.1272], ["N", 0.8333, 0.5, 0.1272], ["N", 0.0, 0.8333, 0.1272], ["N", 1.0, 0.3333, 0.1272], ["Ga", 0.1667, 0.6667, 0.1699], ["Ga", 0.3333, 1.0, 0.1699], ["Ga", 0.1667, 0.1667, 0.1699], ["Ga", 0.3333, 0.5, 0.1699], ["Ga", 0.5, 0.8333, 0.1699], ["Ga", 0.5, 0.3333, 0.1699], ["Ga", 0.6667, 0.6667, 0.1699], ["Ga", 0.8333, 1.0, 0.1699], ["Ga", 0.6667, 0.1667, 0.1699], ["Ga", 0.8333, 0.5, 0.1699], ["Ga", 0.0, 0.8333, 0.1699], ["Ga", 1.0, 0.3333, 0.1699], ["N", 0.0, 0.5, 0.1838], ["N", 0.1667, 0.8333, 0.1838], ["N", 0.0, 0.0, 0.1838], ["N", 0.1667, 0.3333, 0.1838], ["N", 0.3333, 0.6667, 0.1838], ["N", 0.3333, 0.1667, 0.1838], ["N", 0.5, 0.5, 0.1838], ["N", 0.6667, 0.8333, 0.1838], ["N", 0.5, 0.0, 0.1838], ["N", 0.6667, 0.3333, 0.1838], ["N", 0.8333, 0.6667, 0.1838], ["N", 0.8333, 0.1667, 0.1838], ["Ga", 0.0, 0.5, 0.2265], ["Ga", 0.1667, 0.8333, 0.2265], ["Ga", 0.0, 0.0, 0.2265], ["Ga", 0.1667, 0.3333, 0.2265], ["Ga", 0.3333, 0.6667, 0.2265], ["Ga", 0.3333, 0.1667, 0.2265], ["Ga", 0.5, 0.5, 0.2265], ["Ga", 0.6667, 0.8333, 0.2265], ["Ga", 0.5, 0.0, 0.2265], ["Ga", 0.6667, 0.3333, 0.2265], ["Ga", 0.8333, 0.6667, 0.2265], ["Ga", 0.8333, 0.1667, 0.2265], ["N", 0.1667, 0.6667, 0.2404], ["N", 0.3333, 1.0, 0.2404], ["N", 0.1667, 0.1667, 0.2404], ["N", 0.3333, 0.5, 0.2404], ["N", 0.5, 0.8333, 0.2404], ["N", 0.5, 0.3333, 0.2404], ["N", 0.6667, 0.6667, 0.2404], ["N", 0.8333, 1.0, 0.2404], ["N", 0.6667, 0.1667, 0.2404], ["N", 0.8333, 0.5, 0.2404], ["N", 0.0, 0.8333, 0.2404], ["N", 1.0, 0.3333, 0.2404], ["H", 0.3333, 1.0, 0.2627], ["H", 0.1667, 0.1667, 0.2627], ["H", 0.3333, 0.5, 0.2627], ["H", 0.5, 0.8333, 0.2627], ["H", 0.6667, 0.6667, 0.2627], ["H", 0.6667, 0.1667, 0.2627], ["H", 0.8333, 0.5, 0.2627], ["H", 0.0, 0.8333, 0.2627], ["H", 1.0, 0.3333, 0.2627], ["Ho", 0.699, 0.7752, 0.7399], ["O", 0.5232, 0.6489, 0.7709], ["O", 0.6821, 0.8329, 0.9574], ["O", 0.2485, 0.8975, 0.8443], ["O", 0.8677, 0.0566, 0.8271], ["O", 0.4697, 0.4906, 0.9603], ["O", 0.8102, 0.7099, 0.7758], ["Ho", 0.2496, 0.2788, 0.8061], ["Tb", 0.8362, 0.3293, 0.68], ["Ho", 0.4109, 0.457, 0.744], ["Ho", 0.8783, 0.5979, 0.8708], ["O", 0.1356, 0.057, 0.7924], ["Tb", 0.3091, 0.4778, 0.6794], ["O", 0.5674, 0.8128, 0.8885], ["O", 0.1612, 0.3115, 0.6509], ["O", 0.6236, 0.7223, 0.8273], ["O", 0.0014, 0.9922, 0.6484], ["Tb", 0.8968, 0.6233, 0.7411], ["O", 0.989, 0.5281, 0.8434], ["Ho", 0.3011, 0.4945, 0.9323], ["Tb", 0.118, 0.7009, 0.8147], ["O", 0.5612, 0.197, 0.8072], ["O", 0.6932, 0.8486, 0.6521], ["O", 0.6919, 0.9273, 0.7097], ["Ho", 0.0821, 0.1355, 0.7413], ["O", 0.1819, 0.8704, 0.958], ["O", 0.3701, 0.0752, 0.7539], ["Ho", 0.2724, 0.8544, 0.7429], ["O", 0.5142, 0.6162, 0.7064], ["O", 0.995, 0.0063, 0.9588], ["O", 0.5574, 0.9467, 0.8376], ["O", 0.1363, 0.3299, 0.901], ["O", 0.3535, 0.1443, 0.651], ["O", 0.842, 0.1745, 0.6514], ["O", 0.9563, 0.223, 0.7185], ["O", 0.0868, 0.7779, 0.7153], ["O", 0.2216, 0.0978, 0.9041], ["Tb", 0.1449, 0.6994, 0.9259], ["Tb", 0.5842, 0.2612, 0.7572], ["Ho", 0.3803, 0.8222, 0.8667], ["O", 0.3188, 0.8442, 0.7888], ["O", 0.1863, 0.3443, 0.7654], ["Tb", 0.7553, 0.2801, 0.9239], ["O", 0.659, 0.4893, 0.8473], ["Ho", 0.8567, 0.0249, 0.6765], ["O", 0.6242, 0.454, 0.7343], ["O", 0.3803, 0.88, 0.703], ["O", 0.0339, 0.7813, 0.899], ["O", 0.4464, 0.4753, 0.901], ["Ho", 0.6325, 0.5674, 0.8019], ["Ho", 0.1467, 0.6566, 0.6831], ["O", 0.2244, 0.5554, 0.7151], ["Ho", 0.892, 0.8264, 0.9286], ["Ho", 0.7284, 0.1396, 0.8108], ["O", 0.4523, 0.3683, 0.7845], ["Ho", 0.1273, 0.4709, 0.8645], ["O", 0.5512, 0.2681, 0.9041], ["O", 0.2518, 0.6227, 0.8971], ["O", 0.3593, 0.8997, 0.9094], ["O", 0.1589, 0.3273, 0.9601], ["Ho", 0.7538, 0.097, 0.7414], ["O", 0.8157, 0.646, 0.9586], ["O", 0.7371, 0.211, 0.8585], ["Ho", 0.3398, 0.0429, 0.8045], ["O", 0.8774, 0.9859, 0.7588], ["Tb", 0.5132, 0.8105, 0.6795], ["O", 0.2826, 0.6559, 0.8345], ["Tb", 0.476, 0.0951, 0.6817], ["O", 0.8199, 0.6498, 0.6523], ["O", 0.0353, 0.0175, 0.7022], ["O", 0.658, 0.3291, 0.6573], ["Tb", 0.9842, 0.1615, 0.9306], ["O", 0.8056, 0.2794, 0.77], ["Ho", 0.7511, 0.0115, 0.8692], ["O", 0.6487, 0.3352, 0.9596], ["O", 0.5144, 0.0287, 0.9597], ["O", 0.1496, 0.8171, 0.6533], ["O", 0.0665, 0.622, 0.7681], ["O", 0.9222, 0.9808, 0.8931], ["Ho", 0.981, 0.8199, 0.6779], ["O", 0.5254, 0.9864, 0.6514], ["Ho", 0.0529, 0.4326, 0.7455], ["Tb", 0.6472, 0.5291, 0.6829], ["O", 0.959, 0.7843, 0.8365], ["O", 0.8089, 0.7149, 0.7096], ["O", 0.9259, 0.49, 0.9084], ["O", 0.3209, 0.6567, 0.6537], ["O", 0.284, 0.2961, 0.7092], ["Ho", 0.2925, 0.2873, 0.8801], ["O", 0.741, 0.6504, 0.9003], ["O", 0.9429, 0.4917, 0.7126], ["O", 0.4831, 0.4924, 0.6519], ["O", 0.7436, 0.0793, 0.9138], ["O", 0.3186, 0.6756, 0.9572], ["Ho", 0.1047, 0.9477, 0.8684], ["O", 0.6495, 0.1912, 0.7145], ["O", 0.625, 0.9708, 0.7772], ["O", 0.2304, 0.3723, 0.8439], ["Ho", 0.1918, 0.1582, 0.671], ["Ho", 0.6196, 0.4823, 0.9327], ["Ho", 0.5746, 0.2654, 0.8542], ["O", 0.8655, 0.2352, 0.9605], ["Ho", 0.4832, 0.7883, 0.8022], ["O", 0.0042, 0.4948, 0.653], ["Tb", 0.3632, 0.0658, 0.932], ["Ho", 0.587, 0.6397, 0.8715], ["O", 0.3385, 0.1879, 0.8422], ["Ho", 0.9096, 0.9152, 0.8027], ["Ho", 0.5568, 0.8915, 0.9324]]}, "definitions": "The barrier for holes is the channel's valence edge less the insulator's, and that for electrons is the insulator's conduction edge less the channel's. By our own rule, the glass's valence edge passes over one filled level for every 20 anions, which in oxides usually puts it 0.2 to 0.7 eV under the highest, and with nitrogen can put it further. Its conduction edge passes over up to as many empty levels that are spread over fewer than ten atoms.", "run_times": ["r²SCAN and HSE06 on the channel's crystal in our DFT code (4 atoms): 11 s on 16 vCPUs (Intel Xeon).", "melt, quench and vibrations of the glass with PET-MAD, 6 runs (100 atoms): 1,574 to 2,303 s each on 4 vCPUs (AMD EPYC).", "r²SCAN relaxation of the glass in our DFT code, 6 runs (100 atoms): 156 to 821 s each on 16 vCPUs (Intel Xeon).", "levels of the glass in our DFT code, once with HSE06 and twice with dielectric-dependent PBE0, 6 runs (100 atoms): 279 to 412 s each on 16 vCPUs (Intel Xeon).", "melt and quench of the insulator on the channel with PET-MAD, 10 runs (277 atoms): 1,018 to 1,668 s each on 16 vCPUs (AMD EPYC, Intel Xeon).", "r²SCAN relaxation of the stack in our DFT code, 10 runs (367 atoms): 506 to 713 s each on 16 vCPUs (Intel Xeon)."]}